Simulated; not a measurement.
{"formula": "Hf3IrAl3Ge2", "space_group": "P-62m", "property": "orbital make-up of the electronic states", "method": {"name": "r²SCAN, with Löwdin's projections of the states", "program": "our DFT code", "known_error": "In our tests on 61 crystals, our DFT code and VASP agreed within 0.05 eV on a centre and 1 point on a share nine times in ten, but another choice of orbitals often changes a share by 10 to 60% of itself, and typically moves a centre by 0.1 eV, or by 0.3 for an early metal's d and 0.7 for a metal's p."}, "notes": ["Our DFT code projects the states on free atoms' orbitals, made orthogonal by Löwdin's method, and our own script averages over energy, so counts and shares are approximate.", "A shell's centre is the mean energy of the middle 80% of its filled states, over all its element's atoms, and its marks are the means around their 10% and 90% points. Its count includes its share of the bonds, so a formally empty shell has one too.", "Energies are from the Fermi level, and states are counted down to −12 eV, or −17 for Hf 5d, Al 3p, Ge 4s and Ge 4p. A shell may have gaps between its marks, so its centre is a mean and needn't be a level. Weight in a distant band can pull a mark far out, and the centre too.", "Densities of states are of both spins, and are converged to about 5%, except beside narrow peaks and in dips. Those at the Fermi level are averaged over about 0.1 eV, so beside a steep edge they take in its tail.", "The rest of the states lies in shells that aren't named, such as most elements' outer s, or in no orbital, as between the atoms. Most metals' empty p shells aren't projected on, so their neighbours' counts and shares take in part of that weight.", "These states are calculated without spin–orbit coupling, which would split Hf 5d and Ir 5d."], "caution": "The crystal's structure or ground state is in some doubt; see the notes after the results.", "values": {"filled_shells": {"Hf 5d": {"electrons_per_atom": 3.1, "centre_eV": -2.95, "lower_mark_eV": -7.3, "upper_mark_eV": -0.3}, "Ir 5d": {"electrons_per_atom": 8.1, "centre_eV": -4.01, "lower_mark_eV": -5.8, "upper_mark_eV": -2.1}, "Al 3p": {"electrons_per_atom": 2.2, "centre_eV": -4.62, "lower_mark_eV": -9.7, "upper_mark_eV": -1.3}, "Ge 4s": {"electrons_per_atom": 1.2, "centre_eV": -10.13, "lower_mark_eV": -11.7, "upper_mark_eV": -5.6}, "Ge 4p": {"electrons_per_atom": 3.0, "centre_eV": -4.21, "lower_mark_eV": -7.2, "upper_mark_eV": -2.2}}, "states_at_the_fermi_level_per_eV_per_atom": 0.57, "mean_states_per_eV_per_atom_in_ranges_from_the_fermi_level": {"−1.5 to 0 eV": 0.32, "−0.3 to 0 eV": 0.6, "0 to 0.3 eV": 0.64, "0 to 1.5 eV": 0.5}, "shares_at_the_fermi_level_percent": {"Hf 5d": 64, "Al 3p": 12, "Ir 5d": 9, "Ge 4p": 4, "Ge 4s": 1, "the rest": 10}, "states_at_the_fermi_level_per_eV_per_atom_of_its_element": {"Hf 5d": 1.08, "Ir 5d": 0.47, "Al 3p": 0.21, "Ge 4s": 0.014, "Ge 4p": 0.11}}, "structure": {"cell": {"a": 6.674, "c": 3.972}, "sites": [["Hf", "3f", 0.4115, 0, 0], ["Ir", "1a", 0, 0, 0], ["Al", "3g", 0.7611, 0, 0.5], ["Ge", "2d", "1/3", "2/3", 0.5]], "relaxed_in": "r²SCAN", "starting_structure": "a calculated one from the Alexandria database"}, "ground_state": {"method": "r²SCAN", "program": "our DFT code", "energy_above_hull_meV_per_atom": 79, "magnetic_order": "ferromagnetic"}, "notes_on_the_results": {"notes": ["Within 1.5 eV of the Fermi level the density of states, per eV and atom and averaged over about 0.1 eV, is highest (0.71) at +0.25 eV. Within 1.5 eV of the Fermi level it is lowest (0.19) at −1.05 eV.", "The remaining notes are on the crystal's structure and ground state.", "DFT often gives a metal weak moments that the real one lacks, so this one's may not be real.", "The moments vanish in a run with spin–orbit coupling, so the magnetic order that is given may exist only without it."]}, "run_times": {"this_property": ["Our DFT code, r²SCAN single point with density of states, 2 runs (9 atoms, 2,448-point k-mesh for the density of states, spin-polarised): 33 s (324 k-points) and 88 s (1,134 k-points) on 16 vCPUs (AMD EPYC)."]}}